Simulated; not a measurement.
{"formula": "VO2F", "space_group": "P3_1", "property": "electric field gradients and quadrupole couplings", "method": {"name": "r²SCAN", "program": "dft", "known_error": "In our tests on 74 crystals, 83 quadrupole couplings of various elements lay typically 10% from the measured ones, and within 25% four times in five, though small ones can be far off."}, "notes": ["The gradients are for atoms at rest. Vzz is the tensor's principal value of largest size. A coupling is the size of eQVzz/h, for the isotope's tabulated quadrupole moment Q (Stone, IAEA, INDC(NDS)-0833, 2021). A site's number counts its element's sites in the structure's order.", "The remaining notes are on the crystal's structure and ground state.", "In our tests on thirteen oxides of pentavalent V, the gap in r²SCAN was from 13% narrower than the measured one to 30% wider, and more often wider."], "caution": "Some of these results are doubtful; see the notes after them.", "values": {"sites": {"V1": {"Vzz_1e21_V_per_m2": -4.93, "asymmetry": 0.84, "Vzz_axis": "at 43° to its shortest bond (to O)", "isotope": "51V", "quadrupole_coupling_size_MHz": 6.2, "highest_NQR_line_MHz": 1.23}, "V2": {"Vzz_1e21_V_per_m2": -5.39, "asymmetry": 0.44, "Vzz_axis": "at 40° to its shortest bond (to O)", "isotope": "51V", "quadrupole_coupling_size_MHz": 6.77, "highest_NQR_line_MHz": 1.42}, "O1": {"Vzz_1e21_V_per_m2": -4.61, "asymmetry": 0.25, "isotope": "17O", "quadrupole_coupling_size_MHz": 2.86, "highest_NQR_line_MHz": 0.846}, "O2": {"Vzz_1e21_V_per_m2": -3.94, "asymmetry": 0.44, "isotope": "17O", "quadrupole_coupling_size_MHz": 2.44, "highest_NQR_line_MHz": 0.707}, "O3": {"Vzz_1e21_V_per_m2": -4.42, "asymmetry": 0.64, "isotope": "17O", "quadrupole_coupling_size_MHz": 2.74, "highest_NQR_line_MHz": 0.769}, "O4": {"Vzz_1e21_V_per_m2": -2.84, "asymmetry": 0.71, "isotope": "17O", "quadrupole_coupling_size_MHz": 1.76, "highest_NQR_line_MHz": 0.487}, "F1": {"Vzz_1e21_V_per_m2": 11.5, "asymmetry": 0.21}, "F2": {"Vzz_1e21_V_per_m2": 13.0, "asymmetry": 0.15}}}, "structure": {"cell": {"a": 5.155, "c": 12.752}, "sites": [["V", "3a", 0.0075, 0.3829, 0], ["V", "3a", 0.0279, 0.2927, 0.5003], ["O", "3a", 0.0132, 0.7699, 0.2556], ["O", "3a", 0.0939, 0.0879, 0.0899], ["O", "3a", 0.2334, 0.654, 0.0848], ["O", "3a", 0.4457, 0.3372, 0.2544], ["F", "3a", 0.0939, 0.6848, 0.585], ["F", "3a", 0.5584, 0.3276, 0.7543]], "relaxed_in": "r²SCAN", "starting_structure": "a calculated one from the Materials Project"}, "ground_state": {"method": "r²SCAN", "program": "dft", "energy_above_hull_meV_per_atom": 16, "magnetic_order": "none"}, "notes_on_the_results": {"notes": ["By Löwdin's projections, V1's d orbitals hold 3.11 electrons, and dxy + dx²−y² − (dxz + dyz)/2 − dz² is −0.18, with z along the axis of Vzz; V2's d orbitals hold 3.19 electrons, and dxy + dx²−y² − (dxz + dyz)/2 − dz² is −0.21, with z along the axis of Vzz. These counts move charge from anions to cations, so they compare only between sites with like neighbours, and to about 0.03 electron. A positive imbalance makes Vzz more positive, but uneven p orbitals, which aren't counted, often outweigh it.", "Where the asymmetry is near 1, Vzz's sign and axis say little.", "The remaining notes are on the crystal's structure and ground state.", "Another structure of this formula, one from the Materials Project in space group Cc, lies 12 meV per atom below the crystal."]}, "run_times": {"this_property": ["r²SCAN single point with electric field gradients (24 atoms, 147 k-points): 17 s on 16 vCPUs (Intel Xeon).", "r²SCAN single point (24 atoms, 147 k-points): 20 s on 16 vCPUs (Intel Xeon).", "Together these used 9.9 vCPU-minutes."]}}